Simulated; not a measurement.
{"formula": "TlSbO2", "space_group": "C2/c", "property": "one free layer's structure and bands, and the energy to peel it off the crystal", "method": {"name": "r²SCAN+rVV10, with HSE06 for the gap that is marked so", "program": "dft", "known_error": "In our tests its exfoliation energies lay within the wide scatter of measurements for three crystals and 35% under the one measurement for a fourth, the gaps of 11 monolayers were on average a fifth narrower than tunnelling spectra give on a substrate (which itself narrows them), and the ionisation energies of three dichalcogenides were within 0.15 eV of the usual values on a substrate, so that with the narrow gaps their affinities came out 0.4 to 0.6 eV too large, while wide-gap BN's ionisation energy was 1.5 eV too small. Those tests were all without HSE06."}, "notes": ["Here k is in the reciprocal vectors of the layer's cell.", "The layer's other figures leave out spin–orbit coupling.", "The layer was relaxed with about 14 Å of vacuum between its images, keeping its symmetry, and wasn't tested for distortions or unstable vibrations. Its cell is converged to about 0.3% by its stress, with any steps made between relaxations in fixed cells.", "The space group and the ground state are the bulk crystal's, as are the sizes of the errors in the later notes, though their warnings about the method hold for the layer too.", "The remaining notes are on the crystal's structure and ground state.", "The gap in r²SCAN+rVV10 is typically 20 to 30% too narrow, by our tests."], "caution": "Some of these results are doubtful; see the notes after them.", "structure": {"free_layer": {"layer_group_in_its_standard_setting": "p112/a", "cell": {"a": 5.38, "b": 5.685, "gamma": 98.73}, "columns": ["element", "x", "y", "height_Å"], "atoms": [["Tl", 0.75, 0.0, -1.551], ["Tl", 0.25, 0.0, 1.551], ["Sb", 0.25, 0.5, -0.921], ["Sb", 0.75, 0.5, 0.921], ["O", 0.5126, 0.2821, -0.229], ["O", 0.9874, 0.7179, -0.229], ["O", 0.0126, 0.2821, 0.229], ["O", 0.4874, 0.7179, 0.229]], "relaxed_in": "r²SCAN+rVV10"}, "bulk_crystal": {"cell": {"a": 7.326, "b": 10.269, "c": 5.414, "beta": 128.6}, "sites": [["Tl", "4e", 0, 0.1462, 0.25], ["Sb", "4e", 0, 0.5888, 0.25], ["O", "8f", 0.2154, 0.4796, 0.2247]], "relaxed_in": "r²SCAN+rVV10", "starting_structure": "a calculated one, made by putting other elements into a structure from the Materials Project or the Crystallography Open Database and relaxing it with the learned potential PET-OMat"}}, "values": {"exfoliation_energy_meV_per_Å2": 20.6, "exfoliation_energy_meV_per_atom": 80, "layer_band_gap_eV": 3.2, "layer_gap_is_direct": null, "layer_least_direct_gap_eV": 3.23, "layer_least_direct_gap_at": "Γ", "layer_band_gap_hse06_eV": 3.81, "layer_band_gap_with_spin_orbit_eV": 3.14, "layer_ionisation_energy_eV": 5.38, "layer_electron_affinity_eV": 2.18, "layer_magnetic_order": "none", "layer_thickness_between_outermost_nuclei_Å": 3.1, "layer_strain_when_freed_percent": {"least": -1.9, "greatest": -0.6}, "layer_spacing_in_the_crystal_Å": 5.13, "shortest_contact_between_layers_Å": 3.59}, "ground_state": {"method": "r²SCAN+rVV10", "program": "dft", "energy_above_hull_meV_per_atom": 10, "magnetic_order": "none"}, "notes_on_the_results": {"notes": ["The layer's gap comes out indirect, with its valence top at a point near k = (0.05, 0.37) and its conduction bottom at Γ, but by under 0.1 eV, too little for the method to settle.", "In HSE06, by the DFT code, at the same positions and without spin–orbit coupling, the layer's gap is 3.81 eV, direct or nearly so. The crystal's gap in HSE06 is 1.79 eV.", "In the DFT code's r²SCAN+rVV10, the layer's gap is 3.14 eV with spin–orbit coupling and 3.20 eV without.", "The shortest contact between the crystal's layers is Tl–Tl, which may be partly a chemical bond, unlike those in the van der Waals crystals of our tests.", "The remaining notes are on the crystal's structure and ground state.", "The crystal lies 10 meV per atom above another structure of this formula, one from our own calculations in space group Pbcm."]}, "run_times": {"this_property": ["r²SCAN+rVV10 single point, 13 runs (8 atoms): from 6 s (20 k-points, cell with vacuum) to 18 s (120 k-points) on 4 vCPUs, summing to 3.0 min.", "r²SCAN+rVV10 relaxation in a fixed cell, 6 runs (8 atoms, 20 k-points, cell with vacuum): from 6 s (5 steps) to 9 s (6 steps) on 16 vCPUs, summing to 44 s.", "r²SCAN+rVV10 single point with band energies, 4 runs (8 atoms, 20 k-points, cell with vacuum): from 7 s (bands at 33 k-points) to 10 s (bands at 56 k-points) on 16 vCPUs (AMD EPYC), summing to 33 s.", "r²SCAN+rVV10 single point with band energies, 2 runs (8 atoms, 20 k-points, bands at 10 k-points, cell with vacuum): 14 s each on 4 vCPUs.", "HSE06 single point with band energies, 2 runs (8 atoms): 14 s (90 k-points, bands at 1 k-point) and 23 s (12 k-points, bands at 4 k-points, cell with vacuum) on 16 vCPUs.", "r²SCAN+rVV10+SOC single point with band energies (8 atoms, 16 k-points, bands at 14 k-points, cell with vacuum): 11 s on 16 vCPUs (AMD EPYC).", "Together these used 47 vCPU-minutes."]}}